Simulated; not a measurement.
{"formula": "Sc5AgIn6", "space_group": "Immm", "property": "magnetic ground state among collinear orders", "method": {"name": "r²SCAN", "program": "dft", "known_error": "On metals with no moment on V to Ni or in an f shell in our tests, it told rightly whether a magnet has a net moment or is an antiferromagnet in 4 of 7, gave moments to 7 of 18 that have no magnetic order, and made weak magnets' moments several times too large. Its competing phases and elements may have used any of our builds. Put on one zero, their energies agreed within 0.13 meV per atom in nine of ten, but about one magnetic run in fifty ended in another state."}, "notes": ["The moments are spins alone, and a site's is that within a sphere whose radius is about 0.4 of its atom's shortest bond.", "A label such as Sc1 counts that element's sites, in the structure's order.", "r²SCAN can give a metal moments that are too large, or that the real one lacks, and can choose the wrong order."], "caution": "Some of these results are doubtful; see the notes after them.", "structure": {"cell": {"a": 4.491, "b": 8.629, "c": 13.617}, "sites": [["Sc", "2a", 0, 0, 0], ["Sc", "4i", 0, 0, 0.3397], ["Sc", "4j", 0.5, 0, 0.1652], ["Ag", "2d", 0.5, 0, 0.5], ["In", "4h", 0, 0.2483, 0.5], ["In", "8l", 0, 0.2511, 0.1683]], "relaxed_in": "r²SCAN", "starting_structure": "a calculated one from the Alexandria database"}, "values": {"magnetic_order": "antiferromagnetic", "kind_of_order_is_decided_in_this_method": true, "net_moment_μB_per_formula_unit": 0.0, "site_moments_μB": {"Sc1": [0.44, -0.44], "Sc2": [0.13, -0.13], "Sc3": [0.3, -0.3]}, "list_of_orders": [{"order": "the ground state's order (spins opposed in none of the Sc1–Sc1 pairs at 4.47 Å and all of the Sc3–Sc3 pairs at 5.40 Å)", "energy_meV_per_magnetic_atom": -4.2}, {"order": "spins opposed in none of the Sc1–Sc1 pairs at 4.47 Å and half of the Sc3–Sc3 pairs at 5.40 Å", "energy_meV_per_magnetic_atom": -4.1}, {"order": "parallel spins", "energy_meV_per_magnetic_atom": 0}]}, "ground_state": {"method": "r²SCAN", "program": "dft", "energy_above_hull_meV_per_atom": 42}, "notes_on_the_results": {"notes": ["By their coarse meshes of k-points, the list's energies can be several meV off.", "Spins are parallel out to 4.49 Å, and opposed in all of the Sc3–Sc3 pairs at 5.38 Å and in all of the Sc1–Sc3 pairs at 6.28 Å. The spins form alternating (010) layers, 4.3 Å apart.", "This is the lowest state found from 13 collinear starts. The list's distances and energies, per magnetic atom, are from rougher runs with fewer k-points, on the structure relaxed from parallel spins. With the two compared states relaxed and with the full k-points, this state lies 4.3 meV per magnetic atom below parallel spins. The list leaves out further states, from +13.6 up. The atoms that count as magnetic here are 3/5 of the Sc."]}}